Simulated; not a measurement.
{"material": "Ni₃Sn₄ on InGaAs₂(110)", "family": "metallic compounds on III–V and II–VI semiconductors", "design": {"semiconductor": "InGaAs2", "face": "(110)", "contact": "Ni3Sn4"}, "name": "Ni₃Sn₄ on InGaAs₂(110)", "semiconductor": "InGaAs2", "semiconductor_face": "(110)", "contact": "Ni3Sn4", "contact_structure": "relaxed from COD 2106093", "contact_space_group": "C2/m", "spin": "none, so any magnetic order is left out", "terminating_element": null, "segregated_element": null, "method": "Periodic cells of alternating semiconductor and contact, each with two interfaces and its own orientation of the contact, which takes the strain. The learned potential PET-MAD chose each cell's endings and arrangement. Our DFT code then relaxed all but the semiconductor's middle in r²SCAN (PAW, 480 eV). A barrier joins r²SCAN's Fermi level to the bulk's HSE06 band edges through the electrostatic potential in that middle, with spin–orbit coupling in the valence edge. It and the interface energy are means of the cell's two interfaces. The interface energy is against the bulk semiconductor and the strained contact, whose strain energy is the learned potential's, at the chemical potentials given, which are in the middle of any range that is left free, and against the pure element for any added atoms. That with no reservoir has each cell at the potentials that favour it least, of those that the two crystals allow with the difference between the two mixed elements held as given. A relaxation has settled once its forces are under 0.12 eV/Å and the next step promises under 0.03 eV, or once they are under 0.35 eV/Å and two steps have gained under 0.03 eV.", "check_against_measurements": {"summary": "This method failed its comparison with measurements on such contacts. Against 47 published barriers of cleanly laid contacts on III–V crystals, nearly all pure metals and two on an antimony-covered face, it was 0.30 eV off (root mean square), and 0.19 eV too low on average. The difference between two contacts on one crystal was 0.22 eV off, which is worse than the 0.17 eV of predicting none, though the difference between two semiconductors under one metal did beat that. These compounds, the ordered alloys and interface energies are unchecked. So these values are this method's, and aren't known to be a real contact's.", "properties": {}}, "notes": ["arsenic's chemical potential is against its layers as r²SCAN relaxed them, which lie much further apart than in grey arsenic", "every interface is clean and at 0 K; the search lets the outer 3 to 4 Å of each crystal mix, which for a reactive metal can take up most or all of the contact, as that may be only 11 Å thick", "the search is short and can miss the lowest arrangement, and the barriers have no image lowering or band bending", "the k-mesh is shifted to leave out the zone's centre, so states at a band's very edge aren't sampled; a negative barrier means that the Fermi level lies in the band, and its size is rough", "VASP supplied the band edges' small steps from the k-mesh to the true extrema, and the spin–orbit shift", "the two mixed elements' chemical potentials differ as the energies of formation of InAs and GaAs do, or as nearly as the contact allows", "InGaAs₂ is an ordered crystal, which stands for the alloy with equal parts"], "caution": "Some of these results are doubtful; see the notes after them.", "electron_barrier_eV": 0.05, "hole_barrier_eV": 0.47, "hse06_band_gap_eV": 0.52, "interface_energy_J_per_m2": 0.77, "interface_energy_with_no_reservoir_J_per_m2": 0.85, "values_are": "means over the cells", "cells_without_a_result": 0, "barrier_standard_error_eV": 0.07, "barrier_standard_error_is": "from the 0.14 eV by which such a contact's cells usually scatter", "chemical_potentials_against_the_elements_eV": {"In": -0.36, "Ga": -0.49, "As": -0.36, "Ni": -0.29, "Sn": -0.21}, "cells": [{"contact_face": "(10-1)", "contact_strains_percent": [2.4, -0.8], "area_angstrom2": 98.4, "formula": "As52Ga24In28Ni30Sn36", "electron_barrier_eV": 0.02, "hole_barrier_eV": 0.5, "interface_energy_J_per_m2": 0.72, "rough_electron_barriers_at_the_semiconductors_upper_and_lower_faces_from_the_field_in_its_middle_eV": [0.09, -0.06], "k_mesh": [4, 2, 1], "largest_force_eV_per_angstrom": 0.05, "relaxation_settled": true, "thickest_mixed_layer_angstrom": 0.0, "contact_atoms": 66, "contact_atoms_over_3.6_angstrom_from_the_semiconductors": 42, "structure_from_the_learned_potential": {"lattice_angstrom": [[8.308, 0.0, 0.0], [0.0, 11.84, 0.0], [-2.097, 0.46, 39.125]], "species": ["Ni", "Ni", "Ni", "Ni", "Sn", "Sn", "Sn", "Sn", "Sn", "Sn", "Ni", "Ni", "Sn", "Sn", "Ni", "Ni", "Ni", "Ni", "Sn", "Sn", "As", "As", "In", "In", "In", "In", "As", "As", "Ga", "Ga", "As", "As", "As", "As", "Ga", "Ga", "As", "As", "As", "As", "In", "In", "In", "In", "Ga", "Ga", "Ga", "Ga", "As", "As", "As", "As", "As", "In", "As", "In", "As", "In", "As", "In", "Ga", "As", "Ga", "As", "Ga", "As", "Ga", "As", "As", "In", "As", "In", "As", "In", "As", "In", "Ga", "As", "Ga", "As", "Ga", "As", "Ga", "As", "As", "In", "As", "In", "As", "In", "As", "In", "Ga", "As", "Ga", "As", "Ga", "As", "Ga", "As", "As", "As", "As", "As", "In", "In", "In", "In", "Ga", "Ga", "Ga", "Ga", "As", "As", "As", "As", "In", "As", "In", "As", "As", "As", "In", "In", "Sn", "Sn", "Ni", "Ni", "Ni", "Ni", "Sn", "Sn", "Ni", "Ni", "Sn", "Sn", "Sn", "Sn", "Sn", "Sn", "Ni", "Ni", "Ni", "Ni", "Ni", "Ni", "Sn", "Sn", "Sn", "Sn", "Sn", "Sn", "Sn", "Sn", "Ni", "Ni", "Ni", "Ni", "Ni", "Ni", "Sn", "Sn", "Sn", "Sn", "Sn", "Sn", "Sn", "Sn", "Ni", "Ni"], "cartesian_positions_angstrom": [[4.172, 9.757, -17.908], [0.018, 9.757, -17.907], [0.015, 0.642, -17.437], [4.169, 0.641, -17.437], [6.252, 5.973, -17.38], [2.097, 5.973, -17.38], [6.248, 10.918, -16.827], [2.094, 10.918, -16.827], [0.006, 3.301, -16.63], [4.16, 3.302, -16.628], [2.094, 1.65, -16.082], [6.247, 1.65, -16.082], [4.2, 7.962, -16.055], [0.046, 7.96, -16.053], [6.222, 4.36, -15.334], [2.067, 4.36, -15.334], [2.144, 6.757, -15.005], [6.291, 6.757, -15.005], [0.022, 0.672, -14.844], [4.176, 0.674, -14.844], [4.155, 5.321, -14.186], [8.307, 5.314, -14.184], [2.096, 8.881, -13.648], [6.25, 8.881, -13.647], [2.11, 2.59, -13.609], [6.271, 2.59, -13.609], [4.174, 10.451, -13.246], [0.019, 10.45, -13.246], [4.154, 5.925, -11.63], [0.0, 5.924, -11.63], [2.08, 7.279, -11.526], [6.234, 7.279, -11.525], [6.241, 1.348, -11.322], [2.086, 1.348, -11.322], [4.163, 11.808, -11.212], [0.009, 11.808, -11.212], [4.159, 4.617, -9.453], [0.005, 4.617, -9.453], [4.159, 10.413, -9.234], [0.005, 10.413, -9.233], [6.235, 8.812, -9.37], [2.081, 8.812, -9.37], [2.082, 3.049, -9.326], [6.236, 3.049, -9.326], [4.157, 5.912, -7.295], [0.003, 5.912, -7.295], [4.156, 11.858, -7.231], [0.002, 11.858, -7.231], [6.234, 1.388, -7.286], [2.08, 1.388, -7.286], [2.081, 7.262, -7.268], [6.235, 7.262, -7.268], [0.0, 10.478, -5.193], [6.231, 8.88, -5.193], [0.0, 4.557, -5.193], [6.231, 2.96, -5.193], [4.154, 10.478, -5.193], [2.077, 8.88, -5.193], [4.154, 4.557, -5.193], [2.077, 2.96, -5.193], [0.0, 0.0, -3.116], [6.231, 7.283, -3.116], [0.0, 5.92, -3.116], [6.231, 1.363, -3.116], [4.154, 0.0, -3.116], [2.077, 7.283, -3.116], [4.154, 5.92, -3.116], [2.077, 1.363, -3.116], [0.0, 10.478, -1.038], [6.231, 8.88, -1.038], [0.0, 4.557, -1.038], [6.231, 2.96, -1.038], [4.154, 10.478, -1.038], [2.077, 8.88, -1.038], [4.154, 4.557, -1.038], [2.077, 2.96, -1.038], [0.0, 0.0, 1.038], [6.231, 7.283, 1.038], [0.0, 5.92, 1.038], [6.231, 1.363, 1.038], [4.154, 0.0, 1.038], [2.077, 7.283, 1.038], [4.154, 5.92, 1.038], [2.077, 1.363, 1.038], [0.0, 10.478, 3.116], [6.231, 8.88, 3.116], [0.0, 4.557, 3.116], [6.231, 2.96, 3.116], [4.154, 10.478, 3.116], [2.077, 8.88, 3.116], [4.154, 4.557, 3.116], [2.077, 2.96, 3.116], [0.0, 0.0, 5.193], [6.231, 7.283, 5.193], [0.0, 5.92, 5.193], [6.231, 1.363, 5.193], [4.154, 0.0, 5.193], [2.077, 7.283, 5.193], [4.154, 5.92, 5.193], [2.077, 1.363, 5.193], [-0.003, 10.479, 7.239], [4.151, 10.479, 7.239], [4.15, 4.542, 7.303], [8.304, 4.542, 7.303], [2.073, 8.901, 7.222], [6.227, 8.901, 7.222], [2.072, 2.943, 7.322], [6.226, 2.943, 7.322], [4.152, 11.89, 9.253], [-0.002, 11.89, 9.253], [4.15, 5.913, 9.368], [8.304, 5.913, 9.368], [2.073, 7.284, 9.291], [6.228, 7.284, 9.291], [2.076, 1.401, 9.457], [6.23, 1.401, 9.457], [2.069, 9.002, 11.294], [4.147, 10.63, 11.387], [6.223, 9.002, 11.294], [8.301, 10.63, 11.387], [4.147, 4.846, 11.849], [-0.007, 4.846, 11.849], [6.224, 1.905, 12.113], [2.07, 1.905, 12.113], [6.224, 6.587, 12.799], [2.07, 6.587, 12.799], [4.147, 0.414, 13.026], [8.301, 0.414, 13.026], [4.147, 3.046, 13.343], [-0.007, 3.046, 13.343], [6.223, 11.144, 14.171], [2.069, 11.144, 14.171], [8.302, 5.62, 14.148], [4.148, 5.619, 14.149], [2.07, 3.996, 14.691], [6.224, 3.996, 14.691], [-0.007, 8.197, 14.855], [4.147, 8.197, 14.855], [-0.008, 1.336, 15.35], [4.146, 1.336, 15.35], [2.071, 6.6, 15.466], [6.225, 6.6, 15.466], [2.072, 9.342, 15.949], [6.226, 9.342, 15.949], [6.226, 12.014, 16.689], [2.072, 12.014, 16.689], [-0.004, 5.571, 16.756], [4.15, 5.571, 16.756], [4.149, 10.422, 17.206], [-0.005, 10.422, 17.207], [6.225, 2.779, 17.406], [2.071, 2.779, 17.406], [2.073, 7.647, 17.851], [6.228, 7.647, 17.851], [4.149, 1.199, 17.953], [-0.005, 1.199, 17.953], [4.149, 3.875, 18.594], [-0.005, 3.875, 18.594], [4.151, 6.55, 19.175], [-0.003, 6.55, 19.175], [6.226, 11.925, 19.308], [2.072, 11.925, 19.308], [2.073, 4.962, 19.772], [6.227, 4.962, 19.771], [4.152, 9.165, 19.935], [-0.002, 9.165, 19.935], [-0.007, 2.15, 20.407], [4.147, 2.15, 20.407], [2.076, 7.591, 20.499], [6.23, 7.591, 20.499]]}, "structure_relaxed_in_r2scan": {"lattice_angstrom": [[8.308, 0.0, 0.0], [0.0, 11.84, 0.0], [-2.102, 0.424, 39.136]], "species": ["Ni", "Ni", "Ni", "Ni", "Sn", "Sn", "Sn", "Sn", "Sn", "Sn", "Ni", "Ni", "Sn", "Sn", "Ni", "Ni", "Ni", "Ni", "Sn", "Sn", "As", "As", "In", "In", "In", "In", "As", "As", "Ga", "Ga", "As", "As", "As", "As", "Ga", "Ga", "As", "As", "As", "As", "In", "In", "In", "In", "Ga", "Ga", "Ga", "Ga", "As", "As", "As", "As", "As", "In", "As", "In", "As", "In", "As", "In", "Ga", "As", "Ga", "As", "Ga", "As", "Ga", "As", "As", "In", "As", "In", "As", "In", "As", "In", "Ga", "As", "Ga", "As", "Ga", "As", "Ga", "As", "As", "In", "As", "In", "As", "In", "As", "In", "Ga", "As", "Ga", "As", "Ga", "As", "Ga", "As", "As", "As", "As", "As", "In", "In", "In", "In", "Ga", "Ga", "Ga", "Ga", "As", "As", "As", "As", "In", "As", "In", "As", "As", "As", "In", "In", "Sn", "Sn", "Ni", "Ni", "Ni", "Ni", "Sn", "Sn", "Ni", "Ni", "Sn", "Sn", "Sn", "Sn", "Sn", "Sn", "Ni", "Ni", "Ni", "Ni", "Ni", "Ni", "Sn", "Sn", "Sn", "Sn", "Sn", "Sn", "Sn", "Sn", "Ni", "Ni", "Ni", "Ni", "Ni", "Ni", "Sn", "Sn", "Sn", "Sn", "Sn", "Sn", "Sn", "Sn", "Ni", "Ni"], "cartesian_positions_angstrom": [[4.174, 9.762, -17.895], [0.02, 9.762, -17.895], [0.016, 0.639, -17.429], [4.17, 0.639, -17.429], [6.253, 5.999, -17.378], [2.098, 5.999, -17.378], [6.25, 10.923, -16.831], [2.096, 10.923, -16.831], [0.004, 3.296, -16.648], [4.158, 3.296, -16.647], [2.093, 1.657, -16.098], [6.247, 1.657, -16.098], [4.203, 7.989, -16.044], [0.049, 7.989, -16.044], [6.216, 4.374, -15.333], [2.061, 4.374, -15.333], [2.146, 6.753, -14.994], [6.299, 6.752, -14.994], [0.021, 0.732, -14.81], [4.176, 0.733, -14.809], [4.143, 5.284, -14.173], [8.297, 5.283, -14.172], [2.1, 8.87, -13.62], [6.254, 8.87, -13.62], [2.113, 2.609, -13.6], [6.272, 2.609, -13.6], [4.174, 10.449, -13.257], [0.02, 10.448, -13.257], [4.152, 5.895, -11.656], [-0.002, 5.895, -11.655], [2.076, 7.256, -11.511], [6.23, 7.256, -11.511], [6.242, 1.355, -11.317], [2.088, 1.355, -11.317], [4.164, 11.821, -11.229], [0.01, 11.821, -11.229], [4.159, 4.618, -9.451], [0.004, 4.618, -9.451], [4.158, 10.42, -9.24], [0.004, 10.42, -9.24], [6.234, 8.817, -9.383], [2.08, 8.817, -9.383], [2.082, 3.045, -9.323], [6.236, 3.045, -9.323], [4.157, 5.911, -7.3], [0.003, 5.911, -7.3], [4.156, 11.855, -7.235], [0.001, 11.855, -7.235], [6.233, 1.382, -7.284], [2.079, 1.382, -7.284], [2.08, 7.269, -7.272], [6.234, 7.268, -7.272], [0.0, 10.478, -5.193], [6.231, 8.88, -5.193], [0.0, 4.557, -5.193], [6.231, 2.96, -5.193], [4.154, 10.478, -5.193], [2.077, 8.88, -5.193], [4.154, 4.557, -5.193], [2.077, 2.96, -5.193], [0.0, 0.0, -3.116], [6.231, 7.283, -3.116], [0.0, 5.92, -3.116], [6.231, 1.363, -3.116], [4.154, 0.0, -3.116], [2.077, 7.283, -3.116], [4.154, 5.92, -3.116], [2.077, 1.363, -3.116], [0.0, 10.478, -1.038], [6.231, 8.88, -1.038], [0.0, 4.557, -1.038], [6.231, 2.96, -1.038], [4.154, 10.478, -1.038], [2.077, 8.88, -1.038], [4.154, 4.557, -1.038], [2.077, 2.96, -1.038], [0.0, 0.0, 1.038], [6.231, 7.283, 1.038], [0.0, 5.92, 1.038], [6.231, 1.363, 1.038], [4.154, 0.0, 1.038], [2.077, 7.283, 1.038], [4.154, 5.92, 1.038], [2.077, 1.363, 1.038], [0.0, 10.478, 3.116], [6.231, 8.88, 3.116], [0.0, 4.557, 3.116], [6.231, 2.96, 3.116], [4.154, 10.478, 3.116], [2.077, 8.88, 3.116], [4.154, 4.557, 3.116], [2.077, 2.96, 3.116], [0.0, 0.0, 5.193], [6.231, 7.283, 5.193], [0.0, 5.92, 5.193], [6.231, 1.363, 5.193], [4.154, 0.0, 5.193], [2.077, 7.283, 5.193], [4.154, 5.92, 5.193], [2.077, 1.363, 5.193], [-0.003, 10.486, 7.23], [4.151, 10.486, 7.23], [4.151, 4.552, 7.294], [8.305, 4.552, 7.294], [2.074, 8.913, 7.213], [6.228, 8.913, 7.213], [2.074, 2.954, 7.322], [6.228, 2.954, 7.321], [4.149, 11.911, 9.246], [-0.005, 11.911, 9.246], [4.15, 5.945, 9.362], [8.304, 5.945, 9.362], [2.072, 7.31, 9.28], [6.227, 7.31, 9.28], [2.072, 1.427, 9.439], [6.226, 1.427, 9.439], [2.07, 9.022, 11.301], [4.147, 10.637, 11.348], [6.224, 9.022, 11.301], [8.302, 10.637, 11.348], [4.146, 4.812, 11.827], [-0.008, 4.812, 11.827], [6.224, 1.882, 12.123], [2.07, 1.882, 12.123], [6.223, 6.619, 12.799], [2.069, 6.619, 12.799], [4.147, 0.388, 13.023], [8.301, 0.388, 13.023], [4.146, 3.066, 13.378], [-0.008, 3.066, 13.378], [6.223, 11.114, 14.192], [2.069, 11.114, 14.192], [8.3, 5.65, 14.079], [4.146, 5.65, 14.079], [2.069, 4.005, 14.693], [6.223, 4.005, 14.693], [-0.009, 8.192, 14.903], [4.146, 8.192, 14.903], [-0.008, 1.293, 15.339], [4.146, 1.293, 15.339], [2.069, 6.59, 15.492], [6.223, 6.59, 15.492], [2.069, 9.312, 15.976], [6.223, 9.312, 15.976], [6.222, 11.973, 16.724], [2.068, 11.973, 16.724], [-0.008, 5.551, 16.766], [4.146, 5.551, 16.766], [4.146, 10.413, 17.257], [-0.008, 10.413, 17.257], [6.222, 2.778, 17.381], [2.068, 2.778, 17.381], [2.07, 7.608, 17.867], [6.224, 7.608, 17.867], [4.145, 1.224, 17.946], [-0.009, 1.224, 17.946], [4.145, 3.858, 18.613], [-0.009, 3.858, 18.613], [4.146, 6.496, 19.208], [-0.008, 6.496, 19.208], [6.223, 11.906, 19.327], [2.069, 11.906, 19.327], [2.068, 4.942, 19.805], [6.222, 4.942, 19.804], [4.148, 9.138, 19.922], [-0.006, 9.138, 19.922], [-0.01, 2.117, 20.413], [4.144, 2.117, 20.413], [2.071, 7.597, 20.527], [6.225, 7.597, 20.527]]}}, {"contact_face": "(001)", "contact_strains_percent": [2.4, -2.8], "area_angstrom2": 98.4, "formula": "As52Ga24In28Ni36Sn48", "electron_barrier_eV": 0.1, "hole_barrier_eV": 0.42, "interface_energy_J_per_m2": 0.75, "rough_electron_barriers_at_the_semiconductors_upper_and_lower_faces_from_the_field_in_its_middle_eV": [0.18, 0.02], "k_mesh": [4, 2, 1], "largest_force_eV_per_angstrom": 0.03, "relaxation_settled": true, "thickest_mixed_layer_angstrom": 0.0, "contact_atoms": 84, "contact_atoms_over_3.6_angstrom_from_the_semiconductors": 60, "structure_from_the_learned_potential": {"lattice_angstrom": [[8.308, 0.0, 0.0], [0.0, 11.84, 0.0], [-4.17, 0.489, 42.68]], "species": ["Sn", "Sn", "Sn", "Sn", "Sn", "Sn", "Sn", "Sn", "Ni", "Ni", "Ni", "Ni", "Sn", "Sn", "Sn", "Sn", "Ni", "Ni", "Ni", "Ni", "Sn", "Sn", "Sn", "Sn", "As", "As", "As", "As", "In", "In", "In", "In", "Ga", "Ga", "Ga", "Ga", "As", "As", "As", "As", "As", "As", "As", "As", "In", "In", "In", "In", "Ga", "Ga", "Ga", "Ga", "As", "As", "As", "As", "As", "In", "As", "In", "As", "In", "As", "In", "Ga", "As", "Ga", "As", "Ga", "As", "Ga", "As", "As", "In", "As", "In", "As", "In", "As", "In", "Ga", "As", "Ga", "As", "Ga", "As", "Ga", "As", "As", "In", "As", "In", "As", "In", "As", "In", "Ga", "As", "Ga", "As", "Ga", "As", "Ga", "As", "As", "As", "As", "As", "In", "In", "In", "In", "Ga", "Ga", "Ga", "Ga", "As", "As", "As", "As", "As", "As", "As", "As", "In", "In", "In", "In", "Sn", "Sn", "Sn", "Sn", "Ni", "Ni", "Ni", "Ni", "Sn", "Sn", "Sn", "Sn", "Ni", "Ni", "Ni", "Ni", "Sn", "Sn", "Sn", "Sn", "Sn", "Sn", "Sn", "Sn", "Ni", "Ni", "Ni", "Ni", "Ni", "Ni", "Ni", "Ni", "Sn", "Sn", "Sn", "Sn", "Sn", "Sn", "Sn", "Sn", "Ni", "Ni", "Ni", "Ni", "Sn", "Sn", "Sn", "Sn", "Sn", "Sn", "Sn", "Sn", "Ni", "Ni", "Ni", "Ni", "Ni", "Ni", "Ni", "Ni"], "cartesian_positions_angstrom": [[7.223, 8.068, -18.813], [5.255, 2.148, -18.811], [3.069, 8.068, -18.813], [1.101, 2.148, -18.811], [5.124, 5.341, -18.314], [0.97, 5.341, -18.314], [3.203, 11.26, -18.314], [7.357, 11.26, -18.314], [5.084, 7.633, -17.289], [0.93, 7.633, -17.289], [7.392, 1.712, -17.287], [3.238, 1.712, -17.287], [2.944, 4.055, -16.398], [7.098, 4.055, -16.398], [5.382, 9.974, -16.398], [1.227, 9.974, -16.398], [4.926, 5.564, -15.731], [0.772, 5.564, -15.731], [3.4, 11.484, -15.731], [7.554, 11.484, -15.731], [7.071, 7.173, -15.646], [2.917, 7.173, -15.646], [1.255, 1.25, -15.645], [5.409, 1.25, -15.645], [4.332, 4.66, -13.59], [0.178, 4.66, -13.59], [3.988, 10.576, -13.59], [8.142, 10.576, -13.59], [6.126, 8.906, -13.431], [1.972, 8.906, -13.431], [2.194, 2.993, -13.431], [6.348, 2.993, -13.431], [8.306, 5.917, -11.446], [4.152, 5.917, -11.446], [4.17, 11.836, -11.449], [0.016, 11.836, -11.449], [6.214, 7.266, -11.404], [2.06, 7.266, -11.404], [2.109, 1.346, -11.406], [6.263, 1.346, -11.406], [8.296, 4.561, -9.358], [4.142, 4.561, -9.358], [0.021, 10.482, -9.358], [4.175, 10.482, -9.358], [2.095, 8.889, -9.338], [6.249, 8.889, -9.338], [2.067, 2.967, -9.339], [6.221, 2.967, -9.339], [0.001, 5.921, -7.27], [0.006, 11.841, -7.269], [4.155, 5.921, -7.27], [4.16, 11.841, -7.269], [6.235, 7.283, -7.27], [2.081, 7.283, -7.27], [6.235, 1.363, -7.27], [2.081, 1.363, -7.27], [0.0, 10.478, -5.193], [6.231, 8.88, -5.193], [0.0, 4.557, -5.193], [6.231, 2.96, -5.193], [4.154, 10.478, -5.193], [2.077, 8.88, -5.193], [4.154, 4.557, -5.193], [2.077, 2.96, -5.193], [0.0, 0.0, -3.116], [6.231, 7.283, -3.116], [0.0, 5.92, -3.116], [6.231, 1.363, -3.116], [4.154, 0.0, -3.116], [2.077, 7.283, -3.116], [4.154, 5.92, -3.116], [2.077, 1.363, -3.116], [0.0, 10.478, -1.038], [6.231, 8.88, -1.038], [0.0, 4.557, -1.038], [6.231, 2.96, -1.038], [4.154, 10.478, -1.038], [2.077, 8.88, -1.038], [4.154, 4.557, -1.038], [2.077, 2.96, -1.038], [0.0, 0.0, 1.038], [6.231, 7.283, 1.038], [0.0, 5.92, 1.038], [6.231, 1.363, 1.038], [4.154, 0.0, 1.038], [2.077, 7.283, 1.038], [4.154, 5.92, 1.038], [2.077, 1.363, 1.038], [0.0, 10.478, 3.116], [6.231, 8.88, 3.116], [0.0, 4.557, 3.116], [6.231, 2.96, 3.116], [4.154, 10.478, 3.116], [2.077, 8.88, 3.116], [4.154, 4.557, 3.116], [2.077, 2.96, 3.116], [0.0, 0.0, 5.193], [6.231, 7.283, 5.193], [0.0, 5.92, 5.193], [6.231, 1.363, 5.193], [4.154, 0.0, 5.193], [2.077, 7.283, 5.193], [4.154, 5.92, 5.193], [2.077, 1.363, 5.193], [4.15, 4.534, 7.238], [4.151, 10.456, 7.239], [8.304, 4.535, 7.238], [-0.003, 10.456, 7.239], [2.075, 8.862, 7.299], [6.229, 8.862, 7.299], [6.224, 2.939, 7.302], [2.07, 2.939, 7.302], [4.17, 5.893, 9.296], [0.015, 5.893, 9.296], [4.133, 11.813, 9.299], [8.287, 11.813, 9.299], [2.101, 7.257, 9.387], [6.255, 7.257, 9.387], [6.202, 1.336, 9.392], [2.047, 1.336, 9.392], [0.059, 4.504, 11.318], [4.213, 4.504, 11.318], [4.079, 10.421, 11.321], [8.233, 10.421, 11.321], [1.887, 8.704, 11.584], [6.041, 8.704, 11.584], [6.398, 2.79, 11.586], [2.244, 2.79, 11.586], [3.414, 5.928, 13.515], [7.568, 5.928, 13.515], [4.878, 11.845, 13.516], [0.724, 11.845, 13.517], [2.761, 1.559, 13.823], [6.915, 1.559, 13.823], [1.374, 7.478, 13.823], [5.528, 7.478, 13.823], [3.389, 8.999, 14.337], [7.543, 8.999, 14.337], [0.745, 3.078, 14.34], [4.899, 3.078, 14.34], [3.024, 11.305, 15.254], [7.178, 11.305, 15.254], [5.263, 5.384, 15.255], [1.108, 5.384, 15.255], [3.001, 1.76, 16.343], [7.155, 1.76, 16.343], [1.128, 7.68, 16.343], [5.282, 7.68, 16.343], [5.154, 10.876, 16.796], [3.132, 4.956, 16.797], [1.0, 10.876, 16.796], [7.286, 4.956, 16.797], [1.006, 3.322, 17.019], [3.126, 9.242, 17.018], [5.16, 3.322, 17.019], [7.28, 9.242, 17.018], [1.042, 8.87, 18.652], [3.091, 2.95, 18.653], [5.196, 8.87, 18.652], [7.245, 2.95, 18.653], [1.007, 1.267, 18.782], [3.127, 7.187, 18.781], [5.161, 1.267, 18.782], [7.281, 7.187, 18.781], [1.027, 4.461, 19.378], [3.107, 10.381, 19.378], [5.181, 4.461, 19.378], [7.261, 10.381, 19.378], [1.03, 6.761, 20.336], [3.104, 0.84, 20.336], [5.184, 6.761, 20.336], [7.259, 0.84, 20.336], [1.027, 9.062, 21.287], [3.107, 3.141, 21.288], [5.181, 9.062, 21.287], [7.261, 3.141, 21.288], [1.044, 0.417, 21.887], [3.091, 6.337, 21.886], [5.198, 0.417, 21.887], [7.245, 6.337, 21.886], [1.018, 4.653, 22.021], [3.117, 10.573, 22.021], [5.173, 4.653, 22.021], [7.271, 10.573, 22.021], [1.04, 10.207, 23.628], [3.097, 4.287, 23.629], [5.194, 10.207, 23.628], [7.251, 4.287, 23.629]]}, "structure_relaxed_in_r2scan": {"lattice_angstrom": [[8.308, 0.0, 0.0], [0.0, 11.84, 0.0], [-4.171, 0.543, 42.695]], "species": ["Sn", "Sn", "Sn", "Sn", "Sn", "Sn", "Sn", "Sn", "Ni", "Ni", "Ni", "Ni", "Sn", "Sn", "Sn", "Sn", "Ni", "Ni", "Ni", "Ni", "Sn", "Sn", "Sn", "Sn", "As", "As", "As", "As", "In", "In", "In", "In", "Ga", "Ga", "Ga", "Ga", "As", "As", "As", "As", "As", "As", "As", "As", "In", "In", "In", "In", "Ga", "Ga", "Ga", "Ga", "As", "As", "As", "As", "As", "In", "As", "In", "As", "In", "As", "In", "Ga", "As", "Ga", "As", "Ga", "As", "Ga", "As", "As", "In", "As", "In", "As", "In", "As", "In", "Ga", "As", "Ga", "As", "Ga", "As", "Ga", "As", "As", "In", "As", "In", "As", "In", "As", "In", "Ga", "As", "Ga", "As", "Ga", "As", "Ga", "As", "As", "As", "As", "As", "In", "In", "In", "In", "Ga", "Ga", "Ga", "Ga", "As", "As", "As", "As", "As", "As", "As", "As", "In", "In", "In", "In", "Sn", "Sn", "Sn", "Sn", "Ni", "Ni", "Ni", "Ni", "Sn", "Sn", "Sn", "Sn", "Ni", "Ni", "Ni", "Ni", "Sn", "Sn", "Sn", "Sn", "Sn", "Sn", "Sn", "Sn", "Ni", "Ni", "Ni", "Ni", "Ni", "Ni", "Ni", "Ni", "Sn", "Sn", "Sn", "Sn", "Sn", "Sn", "Sn", "Sn", "Ni", "Ni", "Ni", "Ni", "Sn", "Sn", "Sn", "Sn", "Sn", "Sn", "Sn", "Sn", "Ni", "Ni", "Ni", "Ni", "Ni", "Ni", "Ni", "Ni"], "cartesian_positions_angstrom": [[7.212, 8.052, -18.83], [5.271, 2.132, -18.829], [3.058, 8.052, -18.83], [1.117, 2.132, -18.829], [5.133, 5.316, -18.309], [0.979, 5.316, -18.309], [3.195, 11.236, -18.309], [7.349, 11.236, -18.309], [5.064, 7.623, -17.297], [0.91, 7.623, -17.297], [7.418, 1.703, -17.297], [3.264, 1.703, -17.297], [2.966, 4.052, -16.398], [7.121, 4.052, -16.398], [5.362, 9.972, -16.398], [1.208, 9.972, -16.398], [4.969, 5.589, -15.719], [0.815, 5.589, -15.719], [3.36, 11.509, -15.719], [7.514, 11.509, -15.719], [7.106, 7.184, -15.663], [2.952, 7.184, -15.663], [1.222, 1.264, -15.663], [5.376, 1.264, -15.663], [4.329, 4.656, -13.586], [0.174, 4.656, -13.586], [3.995, 10.575, -13.586], [8.149, 10.575, -13.586], [6.141, 8.91, -13.437], [1.987, 8.91, -13.437], [2.183, 2.992, -13.437], [6.337, 2.992, -13.437], [8.296, 5.913, -11.438], [4.141, 5.913, -11.438], [4.183, 11.833, -11.438], [0.028, 11.833, -11.438], [6.204, 7.272, -11.402], [2.05, 7.272, -11.402], [2.12, 1.352, -11.403], [6.274, 1.352, -11.403], [8.299, 4.56, -9.352], [4.144, 4.56, -9.352], [0.021, 10.481, -9.352], [4.175, 10.481, -9.352], [2.094, 8.889, -9.333], [6.249, 8.889, -9.333], [2.071, 2.968, -9.334], [6.225, 2.968, -9.334], [0.001, 5.918, -7.268], [0.006, 11.838, -7.268], [4.155, 5.918, -7.268], [4.16, 11.838, -7.268], [6.234, 7.279, -7.268], [2.08, 7.279, -7.268], [6.235, 1.359, -7.268], [2.081, 1.359, -7.268], [0.0, 10.478, -5.193], [6.231, 8.88, -5.193], [0.0, 4.557, -5.193], [6.231, 2.96, -5.193], [4.154, 10.478, -5.193], [2.077, 8.88, -5.193], [4.154, 4.557, -5.193], [2.077, 2.96, -5.193], [0.0, 0.0, -3.116], [6.231, 7.283, -3.116], [0.0, 5.92, -3.116], [6.231, 1.363, -3.116], [4.154, 0.0, -3.116], [2.077, 7.283, -3.116], [4.154, 5.92, -3.116], [2.077, 1.363, -3.116], [0.0, 10.478, -1.038], [6.231, 8.88, -1.038], [0.0, 4.557, -1.038], [6.231, 2.96, -1.038], [4.154, 10.478, -1.038], [2.077, 8.88, -1.038], [4.154, 4.557, -1.038], [2.077, 2.96, -1.038], [0.0, 0.0, 1.038], [6.231, 7.283, 1.038], [0.0, 5.92, 1.038], [6.231, 1.363, 1.038], [4.154, 0.0, 1.038], [2.077, 7.283, 1.038], [4.154, 5.92, 1.038], [2.077, 1.363, 1.038], [0.0, 10.478, 3.116], [6.231, 8.88, 3.116], [0.0, 4.557, 3.116], [6.231, 2.96, 3.116], [4.154, 10.478, 3.116], [2.077, 8.88, 3.116], [4.154, 4.557, 3.116], [2.077, 2.96, 3.116], [0.0, 0.0, 5.193], [6.231, 7.283, 5.193], [0.0, 5.92, 5.193], [6.231, 1.363, 5.193], [4.154, 0.0, 5.193], [2.077, 7.283, 5.193], [4.154, 5.92, 5.193], [2.077, 1.363, 5.193], [4.153, 4.54, 7.238], [4.151, 10.46, 7.238], [8.307, 4.54, 7.238], [-0.004, 10.46, 7.238], [2.076, 8.866, 7.301], [6.23, 8.866, 7.301], [6.228, 2.946, 7.301], [2.074, 2.946, 7.301], [4.166, 5.9, 9.298], [0.012, 5.9, 9.298], [4.137, 11.82, 9.298], [8.291, 11.82, 9.298], [2.1, 7.262, 9.387], [6.254, 7.262, 9.387], [6.203, 1.342, 9.388], [2.049, 1.342, 9.387], [0.04, 4.519, 11.33], [4.194, 4.519, 11.33], [4.104, 10.44, 11.33], [8.258, 10.44, 11.33], [1.922, 8.725, 11.595], [6.076, 8.725, 11.595], [6.376, 2.804, 11.595], [2.222, 2.804, 11.595], [3.371, 5.886, 13.556], [7.525, 5.886, 13.557], [4.923, 11.806, 13.558], [0.769, 11.806, 13.558], [2.8, 1.533, 13.821], [6.955, 1.533, 13.821], [1.339, 7.453, 13.82], [5.493, 7.453, 13.82], [3.367, 8.974, 14.345], [7.52, 8.974, 14.345], [0.772, 3.055, 14.343], [4.927, 3.055, 14.343], [3.002, 11.292, 15.24], [7.156, 11.292, 15.241], [5.292, 5.373, 15.239], [1.138, 5.373, 15.239], [3.011, 1.755, 16.337], [7.165, 1.755, 16.337], [1.13, 7.677, 16.335], [5.282, 7.677, 16.336], [5.143, 10.871, 16.806], [3.15, 4.949, 16.804], [0.99, 10.871, 16.806], [7.304, 4.95, 16.804], [1.018, 3.324, 17.014], [3.122, 9.246, 17.014], [5.172, 3.324, 17.014], [7.276, 9.246, 17.014], [1.044, 8.842, 18.665], [3.096, 2.92, 18.666], [5.197, 8.842, 18.665], [7.25, 2.92, 18.666], [1.011, 1.25, 18.766], [3.129, 7.174, 18.765], [5.165, 1.251, 18.766], [7.283, 7.174, 18.765], [1.038, 4.454, 19.37], [3.102, 10.376, 19.369], [5.192, 4.454, 19.37], [7.256, 10.376, 19.37], [1.037, 6.764, 20.338], [3.103, 0.844, 20.34], [5.191, 6.764, 20.338], [7.257, 0.844, 20.34], [1.015, 9.079, 21.294], [3.125, 3.159, 21.295], [5.169, 9.079, 21.294], [7.279, 3.159, 21.295], [1.039, 0.448, 21.917], [3.1, 6.369, 21.916], [5.193, 0.448, 21.917], [7.254, 6.369, 21.916], [1.03, 4.698, 22.005], [3.109, 10.618, 22.005], [5.184, 4.698, 22.005], [7.263, 10.618, 22.005], [1.03, 10.222, 23.64], [3.11, 4.303, 23.64], [5.184, 10.222, 23.64], [7.264, 4.303, 23.64]]}}, {"contact_face": "(31-1)", "contact_strains_percent": [6.8, -0.5], "area_angstrom2": 98.4, "formula": "As51Ga24In29Ni26Sn40", "electron_barrier_eV": 0.06, "hole_barrier_eV": 0.46, "interface_energy_J_per_m2": 0.79, "k_mesh": [4, 2, 1], "largest_force_eV_per_angstrom": 0.043, "relaxation_settled": true, "thickest_mixed_layer_angstrom": 0.0, "contact_atoms": 66, "contact_atoms_over_3.6_angstrom_from_the_semiconductors": 46, "structure_from_the_learned_potential": {"lattice_angstrom": [[4.154, 5.92, 0.0], [-12.462, 5.92, 0.0], [-1.17, 2.371, 40.628]], "species": ["Sn", "Sn", "Sn", "Sn", "Ni", "Ni", "Ni", "Ni", "Ni", "Ni", "Sn", "Sn", "Sn", "Sn", "Ni", "Sn", "Sn", "Sn", "Sn", "In", "In", "As", "In", "As", "As", "In", "In", "As", "As", "Ga", "Ga", "Ga", "As", "As", "Ga", "As", "As", "As", "As", "As", "In", "In", "In", "In", "Ga", "Ga", "Ga", "Ga", "As", "As", "As", "As", "As", "In", "As", "In", "As", "In", "As", "In", "Ga", "As", "Ga", "As", "Ga", "As", "Ga", "As", "As", "In", "As", "In", "As", "In", "As", "In", "Ga", "As", "Ga", "As", "Ga", "As", "Ga", "As", "As", "In", "As", "In", "As", "In", "As", "In", "Ga", "As", "Ga", "As", "Ga", "As", "Ga", "As", "As", "As", "As", "As", "In", "In", "In", "In", "Ga", "Ga", "Ga", "As", "Ga", "As", "As", "As", "In", "As", "As", "In", "In", "As", "In", "Sn", "Ni", "Sn", "Sn", "Sn", "Ni", "Sn", "Sn", "Sn", "Sn", "Ni", "Ni", "Ni", "Ni", "Sn", "Ni", "Sn", "Sn", "Sn", "Sn", "Sn", "Ni", "Ni", "Sn", "Sn", "Ni", "Ni", "Sn", "Sn", "Ni", "Ni", "Sn", "Sn", "Sn", "Sn", "Ni", "Ni", "Sn", "Sn", "Ni", "Ni", "Sn", "Sn", "Ni", "Ni", "Sn", "Sn"], "cartesian_positions_angstrom": [[-5.88, 6.006, -18.854], [0.452, 3.009, -18.58], [-7.833, 11.07, -18.679], [-1.58, 8.172, -18.637], [-6.385, 8.693, -18.676], [-0.173, 5.713, -18.544], [-8.064, 6.68, -17.648], [-1.885, 3.918, -17.543], [-5.952, 10.903, -17.07], [0.447, 7.79, -17.049], [1.844, 5.334, -16.933], [-4.137, 7.555, -16.816], [-10.132, 7.613, -16.476], [-4.177, 4.388, -16.335], [-1.904, 8.507, -16.128], [-6.848, 8.48, -16.183], [-7.704, 4.697, -16.031], [-1.11, 5.994, -15.956], [-1.449, 2.117, -15.865], [-7.944, 11.554, -15.495], [-10.457, 8.893, -13.796], [0.006, 4.75, -13.613], [-2.011, 8.704, -13.581], [-4.154, 4.512, -13.51], [-8.239, 4.459, -13.393], [-6.238, 8.888, -13.427], [-2.002, 3.086, -13.259], [-8.363, 10.407, -13.202], [-10.413, 7.343, -11.573], [-4.128, 5.877, -11.442], [-8.35, 5.947, -11.433], [0.025, 5.914, -11.423], [-2.06, 7.229, -11.441], [-6.22, 7.218, -11.446], [-8.29, 11.886, -11.275], [-2.056, 1.36, -11.338], [-8.322, 4.57, -9.363], [0.022, 4.557, -9.347], [-4.162, 4.557, -9.341], [-8.287, 10.464, -9.282], [-10.371, 8.877, -9.417], [-2.089, 8.887, -9.388], [-6.216, 8.858, -9.374], [-2.076, 2.993, -9.293], [-8.314, 5.92, -7.271], [0.002, 5.925, -7.269], [-4.156, 5.925, -7.266], [-8.292, 11.847, -7.241], [-10.38, 7.301, -7.3], [-2.079, 7.294, -7.288], [-6.232, 7.282, -7.276], [-2.068, 1.358, -7.251], [-8.308, 4.557, -5.193], [-6.231, 8.88, -5.193], [-4.154, 4.557, -5.193], [-6.231, 2.96, -5.193], [-8.308, 10.478, -5.193], [-10.385, 8.88, -5.193], [0.0, 4.557, -5.193], [-2.077, 2.96, -5.193], [-8.308, 5.92, -3.116], [-6.231, 7.283, -3.116], [-4.154, 5.92, -3.116], [-2.077, 7.283, -3.116], [-12.462, 5.92, -3.116], [-10.385, 7.283, -3.116], [0.0, 5.92, -3.116], [-2.077, 1.363, -3.116], [-8.308, 4.557, -1.038], [-6.231, 8.88, -1.038], [-4.154, 4.557, -1.038], [-6.231, 2.96, -1.038], [-8.308, 10.478, -1.038], [-10.385, 8.88, -1.038], [0.0, 4.557, -1.038], [-2.077, 2.96, -1.038], [-8.308, 5.92, 1.038], [-6.231, 7.283, 1.038], [-4.154, 5.92, 1.038], [-2.077, 7.283, 1.038], [-12.462, 5.92, 1.038], [-10.385, 7.283, 1.038], [0.0, 5.92, 1.038], [-2.077, 1.363, 1.038], [-8.308, 4.557, 3.116], [-6.231, 8.88, 3.116], [-4.154, 4.557, 3.116], [-2.077, 8.88, 3.116], [-8.308, 10.478, 3.116], [-10.385, 8.88, 3.116], [0.0, 4.557, 3.116], [-2.077, 2.96, 3.116], [-8.308, 5.92, 5.193], [-6.231, 7.283, 5.193], [-4.154, 5.92, 5.193], [-2.077, 7.283, 5.193], [-12.462, 5.92, 5.193], [-10.385, 7.283, 5.193], [0.0, 5.92, 5.193], [-2.077, 1.363, 5.193], [-4.165, 4.482, 7.193], [-8.303, 10.5, 7.246], [-0.03, 4.53, 7.25], [-8.286, 4.596, 7.335], [-6.206, 8.934, 7.224], [-10.379, 8.89, 7.29], [-2.09, 2.912, 7.309], [-2.126, 8.793, 7.34], [-4.202, 5.742, 9.285], [-8.271, 11.908, 9.271], [-0.145, 5.918, 9.282], [-6.159, 7.227, 9.226], [-8.311, 6.023, 9.407], [1.996, 7.191, 9.416], [-10.381, 7.39, 9.469], [-2.161, 7.321, 9.563], [-5.498, 3.82, 10.884], [-8.066, 10.364, 11.15], [-0.199, 4.337, 11.218], [-5.891, 8.809, 11.239], [-10.327, 9.044, 11.58], [-8.169, 4.794, 11.67], [-2.117, 2.484, 11.729], [-0.637, 8.416, 13.345], [-6.406, 4.615, 13.322], [-1.122, 5.186, 13.538], [-7.219, 11.287, 13.475], [-6.909, 7.287, 13.486], [-8.752, 5.506, 14.022], [2.271, 6.236, 14.074], [-4.021, 5.396, 14.126], [-4.006, 8.797, 14.179], [-10.055, 7.911, 14.165], [-2.365, 2.87, 14.271], [-6.324, 9.47, 15.039], [-0.008, 6.762, 15.15], [-8.023, 7.469, 15.827], [-0.357, 2.29, 15.821], [-1.716, 4.67, 16.015], [-6.626, 5.124, 15.88], [-8.59, 10.216, 16.081], [-2.309, 7.331, 16.234], [-3.584, 2.911, 16.64], [-9.816, 5.657, 16.582], [-10.406, 8.41, 16.715], [-4.147, 5.518, 16.811], [-5.585, 7.862, 16.865], [0.71, 5.009, 16.872], [-5.892, 3.514, 17.718], [-12.143, 6.444, 17.599], [-8.342, 7.923, 18.435], [-2.046, 5.064, 18.55], [-3.488, 7.413, 18.563], [2.733, 4.434, 18.447], [-1.968, 1.284, 18.704], [-8.211, 4.179, 18.733], [-5.287, 5.568, 19.25], [0.947, 2.588, 19.205], [0.421, 5.307, 19.527], [-5.865, 8.243, 19.431], [-7.284, 10.676, 19.408], [-1.041, 7.775, 19.528], [-7.619, 6.295, 20.253], [-1.342, 3.395, 20.315], [2.464, 4.774, 21.095], [-3.801, 7.779, 21.147], [-5.201, 10.174, 21.112], [1.033, 7.318, 21.102], [-3.613, 4.091, 21.378], [-9.924, 6.945, 21.338]]}, "structure_relaxed_in_r2scan": {"lattice_angstrom": [[4.154, 5.92, 0.0], [-12.462, 5.92, 0.0], [-1.191, 2.38, 40.647]], "species": ["Sn", "Sn", "Sn", "Sn", "Ni", "Ni", "Ni", "Ni", "Ni", "Ni", "Sn", "Sn", "Sn", "Sn", "Ni", "Sn", "Sn", "Sn", "Sn", "In", "In", "As", "In", "As", "As", "In", "In", "As", "As", "Ga", "Ga", "Ga", "As", "As", "Ga", "As", "As", "As", "As", "As", "In", "In", "In", "In", "Ga", "Ga", "Ga", "Ga", "As", "As", "As", "As", "As", "In", "As", "In", "As", "In", "As", "In", "Ga", "As", "Ga", "As", "Ga", "As", "Ga", "As", "As", "In", "As", "In", "As", "In", "As", "In", "Ga", "As", "Ga", "As", "Ga", "As", "Ga", "As", "As", "In", "As", "In", "As", "In", "As", "In", "Ga", "As", "Ga", "As", "Ga", "As", "Ga", "As", "As", "As", "As", "As", "In", "In", "In", "In", "Ga", "Ga", "Ga", "As", "Ga", "As", "As", "As", "In", "As", "As", "In", "In", "As", "In", "Sn", "Ni", "Sn", "Sn", "Sn", "Ni", "Sn", "Sn", "Sn", "Sn", "Ni", "Ni", "Ni", "Ni", "Sn", "Ni", "Sn", "Sn", "Sn", "Sn", "Sn", "Ni", "Ni", "Sn", "Sn", "Ni", "Ni", "Sn", "Sn", "Ni", "Ni", "Sn", "Sn", "Sn", "Sn", "Ni", "Ni", "Sn", "Sn", "Ni", "Ni", "Sn", "Sn", "Ni", "Ni", "Sn", "Sn"], "cartesian_positions_angstrom": [[-5.866, 6.009, -18.864], [0.481, 3.014, -18.603], [-7.805, 11.045, -18.711], [-1.562, 8.16, -18.654], [-6.37, 8.666, -18.658], [-0.206, 5.689, -18.517], [-8.086, 6.674, -17.675], [-1.9, 3.891, -17.568], [-5.931, 10.879, -17.091], [0.439, 7.808, -17.046], [1.84, 5.355, -16.958], [-4.156, 7.624, -16.863], [-10.148, 7.633, -16.492], [-4.183, 4.393, -16.327], [-1.9, 8.514, -16.138], [-6.868, 8.428, -16.154], [-7.705, 4.733, -16.018], [-1.127, 5.992, -15.963], [-1.461, 2.111, -15.844], [-7.922, 11.554, -15.499], [-10.46, 8.866, -13.804], [0.004, 4.746, -13.608], [-2.009, 8.698, -13.587], [-4.168, 4.518, -13.49], [-8.223, 4.466, -13.378], [-6.233, 8.892, -13.421], [-2.018, 3.079, -13.244], [-8.37, 10.406, -13.197], [-10.408, 7.343, -11.556], [-4.13, 5.88, -11.425], [-8.346, 5.952, -11.416], [0.022, 5.909, -11.421], [-2.063, 7.23, -11.433], [-6.218, 7.223, -11.424], [-8.292, 11.892, -11.274], [-2.064, 1.357, -11.317], [-8.321, 4.572, -9.352], [0.018, 4.558, -9.339], [-4.162, 4.559, -9.329], [-8.288, 10.467, -9.278], [-10.374, 8.878, -9.414], [-2.089, 8.887, -9.392], [-6.219, 8.86, -9.366], [-2.078, 2.99, -9.286], [-8.315, 5.92, -7.268], [0.0, 5.925, -7.27], [-4.158, 5.926, -7.263], [-8.292, 11.846, -7.241], [-10.379, 7.302, -7.297], [-2.08, 7.296, -7.29], [-6.234, 7.283, -7.27], [-2.069, 1.356, -7.248], [-8.308, 4.557, -5.193], [-6.231, 8.88, -5.193], [-4.154, 4.557, -5.193], [-6.231, 2.96, -5.193], [-8.308, 10.478, -5.193], [-10.385, 8.88, -5.193], [0.0, 4.557, -5.193], [-2.077, 2.96, -5.193], [-8.308, 5.92, -3.116], [-6.231, 7.283, -3.116], [-4.154, 5.92, -3.116], [-2.077, 7.283, -3.116], [-12.462, 5.92, -3.116], [-10.385, 7.283, -3.116], [0.0, 5.92, -3.116], [-2.077, 1.363, -3.116], [-8.308, 4.557, -1.038], [-6.231, 8.88, -1.038], [-4.154, 4.557, -1.038], [-6.231, 2.96, -1.038], [-8.308, 10.478, -1.038], [-10.385, 8.88, -1.038], [0.0, 4.557, -1.038], [-2.077, 2.96, -1.038], [-8.308, 5.92, 1.038], [-6.231, 7.283, 1.038], [-4.154, 5.92, 1.038], [-2.077, 7.283, 1.038], [-12.462, 5.92, 1.038], [-10.385, 7.283, 1.038], [0.0, 5.92, 1.038], [-2.077, 1.363, 1.038], [-8.308, 4.557, 3.116], [-6.231, 8.88, 3.116], [-4.154, 4.557, 3.116], [-2.077, 8.88, 3.116], [-8.308, 10.478, 3.116], [-10.385, 8.88, 3.116], [0.0, 4.557, 3.116], [-2.077, 2.96, 3.116], [-8.308, 5.92, 5.193], [-6.231, 7.283, 5.193], [-4.154, 5.92, 5.193], [-2.077, 7.283, 5.193], [-12.462, 5.92, 5.193], [-10.385, 7.283, 5.193], [0.0, 5.92, 5.193], [-2.077, 1.363, 5.193], [-4.172, 4.474, 7.165], [-8.302, 10.509, 7.246], [-0.033, 4.537, 7.245], [-8.285, 4.599, 7.327], [-6.207, 8.94, 7.216], [-10.379, 8.891, 7.298], [-2.093, 2.912, 7.312], [-2.125, 8.785, 7.346], [-4.186, 5.736, 9.276], [-8.264, 11.926, 9.27], [-0.152, 5.928, 9.278], [-6.16, 7.211, 9.185], [-8.312, 6.002, 9.423], [1.997, 7.187, 9.4], [-10.37, 7.4, 9.472], [-2.162, 7.342, 9.588], [-5.475, 3.851, 10.88], [-8.072, 10.36, 11.121], [-0.222, 4.33, 11.193], [-5.911, 8.785, 11.203], [-10.336, 9.053, 11.597], [-8.201, 4.764, 11.666], [-2.12, 2.462, 11.738], [-0.625, 8.411, 13.348], [-6.401, 4.608, 13.288], [-1.113, 5.16, 13.545], [-7.191, 11.264, 13.463], [-6.901, 7.319, 13.472], [-8.744, 5.508, 13.983], [2.273, 6.2, 14.097], [-3.999, 5.409, 14.11], [-3.984, 8.8, 14.213], [-10.056, 7.894, 14.162], [-2.358, 2.823, 14.296], [-6.306, 9.487, 15.063], [-0.009, 6.758, 15.17], [-8.003, 7.496, 15.804], [-0.346, 2.304, 15.83], [-1.713, 4.701, 16.013], [-6.61, 5.127, 15.866], [-8.588, 10.211, 16.082], [-2.312, 7.312, 16.251], [-3.576, 2.913, 16.646], [-9.781, 5.642, 16.587], [-10.388, 8.349, 16.725], [-4.164, 5.486, 16.807], [-5.578, 7.852, 16.876], [0.708, 4.991, 16.887], [-5.893, 3.503, 17.736], [-12.122, 6.434, 17.6], [-8.335, 7.939, 18.432], [-2.05, 5.059, 18.549], [-3.481, 7.432, 18.57], [2.741, 4.468, 18.429], [-1.975, 1.28, 18.694], [-8.231, 4.189, 18.72], [-5.269, 5.568, 19.264], [0.969, 2.582, 19.207], [0.407, 5.267, 19.572], [-5.863, 8.219, 19.46], [-7.287, 10.677, 19.427], [-1.046, 7.762, 19.565], [-7.622, 6.305, 20.244], [-1.356, 3.387, 20.307], [2.467, 4.767, 21.085], [-3.832, 7.785, 21.172], [-5.193, 10.232, 21.098], [1.045, 7.383, 21.083], [-3.632, 4.12, 21.395], [-9.931, 6.951, 21.34]]}}, {"contact_face": "(11-1)", "contact_strains_percent": [1.0, -6.4], "area_angstrom2": 73.8, "formula": "As39Ga18In21Ni20Sn32", "electron_barrier_eV": 0.02, "hole_barrier_eV": 0.5, "interface_energy_J_per_m2": 0.81, "k_mesh": [4, 4, 1], "largest_force_eV_per_angstrom": 0.04, "relaxation_settled": true, "thickest_mixed_layer_angstrom": 0.0, "contact_atoms": 52, "contact_atoms_over_3.6_angstrom_from_the_semiconductors": 38, "structure_from_the_learned_potential": {"lattice_angstrom": [[4.154, 5.92, 0.0], [-8.308, 5.92, 0.0], [-2.836, -1.971, 40.38]], "species": ["Ni", "Ni", "Ni", "Ni", "Ni", "Ni", "Sn", "Sn", "Sn", "Sn", "Sn", "Sn", "Sn", "Sn", "Ni", "As", "As", "As", "In", "In", "In", "Ga", "Ga", "As", "As", "Ga", "As", "As", "As", "As", "In", "In", "In", "Ga", "Ga", "Ga", "As", "As", "As", "As", "In", "As", "In", "As", "In", "Ga", "As", "Ga", "As", "Ga", "As", "As", "In", "As", "In", "As", "In", "Ga", "As", "Ga", "As", "Ga", "As", "As", "In", "As", "In", "As", "In", "Ga", "As", "Ga", "As", "Ga", "As", "As", "As", "As", "In", "In", "In", "Ga", "Ga", "Ga", "As", "As", "As", "In", "As", "In", "As", "As", "In", "Ni", "Sn", "Sn", "Sn", "Sn", "Sn", "Sn", "Sn", "Sn", "Ni", "Ni", "Ni", "Ni", "Ni", "Ni", "Sn", "Sn", "Sn", "Sn", "Sn", "Sn", "Sn", "Sn", "Ni", "Ni", "Ni", "Ni", "Ni", "Ni", "Sn", "Sn", "Sn", "Sn", "Sn", "Sn", "Sn", "Sn"], "cartesian_positions_angstrom": [[-1.819, 8.81, -18.381], [0.264, 2.881, -18.337], [-5.046, 5.501, -17.858], [1.172, 5.532, -17.814], [-4.087, 8.037, -17.548], [-2.01, 2.167, -17.562], [-1.121, 4.652, -17.034], [-3.136, 10.577, -16.965], [-3.994, 3.537, -16.807], [2.182, 3.54, -16.729], [-2.037, 7.552, -15.937], [-0.052, 1.562, -15.857], [0.978, 6.663, -15.496], [-5.006, 6.526, -15.46], [-4.128, 8.988, -15.177], [-4.242, 10.858, -13.685], [0.017, 4.625, -13.597], [-4.132, 4.642, -13.566], [-2.049, 2.898, -13.576], [-6.176, 8.972, -13.452], [-2.181, 9.133, -13.372], [0.01, 5.892, -11.457], [-4.124, 5.925, -11.429], [-2.06, 7.311, -11.477], [-6.226, 7.262, -11.461], [-4.16, 11.795, -11.368], [2.084, 7.274, -11.43], [-0.002, 4.568, -9.358], [-4.145, 4.569, -9.353], [-4.144, 10.447, -9.313], [-6.244, 8.874, -9.372], [-2.052, 8.868, -9.356], [-2.074, 2.966, -9.353], [0.005, 5.918, -7.268], [-4.151, 5.923, -7.268], [-4.152, 11.847, -7.257], [-6.23, 7.288, -7.28], [2.08, 7.287, -7.274], [-2.069, 7.282, -7.271], [-4.154, 4.557, -5.193], [-2.077, 8.88, -5.193], [-4.154, 10.478, -5.193], [-6.231, 8.88, -5.193], [0.0, 4.557, -5.193], [-2.077, 2.96, -5.193], [-4.154, 5.92, -3.116], [-2.077, 7.283, -3.116], [-8.308, 5.92, -3.116], [-6.231, 7.283, -3.116], [0.0, 5.92, -3.116], [2.077, 7.283, -3.116], [-4.154, 4.557, -1.038], [-2.077, 8.88, -1.038], [-4.154, 10.478, -1.038], [-6.231, 8.88, -1.038], [0.0, 4.557, -1.038], [-2.077, 2.96, -1.038], [-4.154, 5.92, 1.038], [-2.077, 7.283, 1.038], [-8.308, 5.92, 1.038], [-6.231, 7.283, 1.038], [0.0, 5.92, 1.038], [2.077, 7.283, 1.038], [-4.154, 4.557, 3.116], [-2.077, 8.88, 3.116], [-4.154, 10.478, 3.116], [-6.231, 8.88, 3.116], [0.0, 4.557, 3.116], [-2.077, 2.96, 3.116], [-4.154, 5.92, 5.193], [-2.077, 7.283, 5.193], [-8.308, 5.92, 5.193], [-6.231, 7.283, 5.193], [0.0, 5.92, 5.193], [2.077, 7.283, 5.193], [-0.018, 4.542, 7.236], [-4.134, 10.482, 7.27], [-4.161, 4.56, 7.303], [-6.219, 8.9, 7.253], [-2.097, 2.956, 7.257], [-2.077, 8.857, 7.307], [-0.036, 5.896, 9.292], [-4.107, 11.853, 9.335], [-4.158, 5.915, 9.4], [2.063, 7.209, 9.29], [-6.196, 7.303, 9.336], [-2.089, 7.295, 9.451], [-2.182, 3.014, 11.207], [-0.044, 4.503, 11.316], [-6.164, 9.0, 11.32], [-4.088, 10.646, 11.487], [-4.182, 4.648, 11.583], [-2.076, 8.919, 11.56], [0.045, 5.39, 13.373], [1.273, 7.6, 13.639], [0.125, 0.616, 13.658], [-5.287, 7.71, 13.726], [-1.98, 6.821, 13.797], [-4.22, 4.87, 14.548], [2.028, 4.807, 14.79], [-0.922, 3.754, 15.014], [-3.008, 9.628, 15.052], [-6.25, 6.143, 15.462], [0.042, 6.358, 15.613], [-3.175, 2.971, 15.864], [-5.276, 8.836, 16.004], [-2.293, 5.566, 16.288], [-4.365, 11.424, 16.374], [0.729, 2.096, 16.811], [-1.333, 8.063, 16.864], [-4.296, 6.889, 17.148], [1.966, 6.961, 17.177], [-6.563, 5.123, 17.979], [-0.321, 5.135, 17.959], [-3.258, 4.012, 18.241], [-5.352, 9.92, 18.311], [-2.309, 6.533, 18.802], [-0.236, 0.633, 18.821], [-1.394, 9.134, 19.178], [0.668, 3.214, 19.183], [1.607, 5.809, 19.603], [-4.63, 5.813, 19.562], [-1.602, 2.454, 20.154], [-3.668, 8.358, 20.129], [-6.622, 7.237, 20.413], [-0.376, 7.232, 20.39], [3.578, 5.432, 21.258], [-2.656, 5.422, 21.22], [-5.606, 4.304, 21.499], [0.627, 4.289, 21.55]]}, "structure_relaxed_in_r2scan": {"lattice_angstrom": [[4.154, 5.92, 0.0], [-8.308, 5.92, 0.0], [-2.861, -1.999, 40.442]], "species": ["Ni", "Ni", "Ni", "Ni", "Ni", "Ni", "Sn", "Sn", "Sn", "Sn", "Sn", "Sn", "Sn", "Sn", "Ni", "As", "As", "As", "In", "In", "In", "Ga", "Ga", "As", "As", "Ga", "As", "As", "As", "As", "In", "In", "In", "Ga", "Ga", "Ga", "As", "As", "As", "As", "In", "As", "In", "As", "In", "Ga", "As", "Ga", "As", "Ga", "As", "As", "In", "As", "In", "As", "In", "Ga", "As", "Ga", "As", "Ga", "As", "As", "In", "As", "In", "As", "In", "Ga", "As", "Ga", "As", "Ga", "As", "As", "As", "As", "In", "In", "In", "Ga", "Ga", "Ga", "As", "As", "As", "In", "As", "In", "As", "As", "In", "Ni", "Sn", "Sn", "Sn", "Sn", "Sn", "Sn", "Sn", "Sn", "Ni", "Ni", "Ni", "Ni", "Ni", "Ni", "Sn", "Sn", "Sn", "Sn", "Sn", "Sn", "Sn", "Sn", "Ni", "Ni", "Ni", "Ni", "Ni", "Ni", "Sn", "Sn", "Sn", "Sn", "Sn", "Sn", "Sn", "Sn"], "cartesian_positions_angstrom": [[-1.805, 8.829, -18.4], [0.302, 2.94, -18.383], [-5.041, 5.511, -17.892], [1.221, 5.588, -17.835], [-4.088, 8.003, -17.555], [-2.001, 2.183, -17.58], [-1.091, 4.676, -17.099], [-3.122, 10.561, -16.975], [-3.991, 3.554, -16.817], [2.212, 3.562, -16.763], [-2.042, 7.557, -15.948], [-0.058, 1.629, -15.893], [0.96, 6.669, -15.454], [-5.015, 6.506, -15.452], [-4.142, 8.986, -15.175], [-4.273, 10.854, -13.664], [-0.016, 4.579, -13.596], [-4.128, 4.637, -13.535], [-2.084, 2.853, -13.554], [-6.19, 8.952, -13.456], [-2.195, 9.152, -13.382], [-0.002, 5.873, -11.454], [-4.127, 5.938, -11.424], [-2.058, 7.316, -11.482], [-6.242, 7.254, -11.448], [-4.172, 11.774, -11.357], [2.073, 7.25, -11.396], [-0.01, 4.561, -9.343], [-4.146, 4.577, -9.346], [-4.143, 10.44, -9.295], [-6.246, 8.871, -9.372], [-2.047, 8.863, -9.361], [-2.084, 2.962, -9.344], [0.002, 5.913, -7.267], [-4.152, 5.922, -7.267], [-4.152, 11.841, -7.256], [-6.231, 7.287, -7.278], [2.078, 7.28, -7.268], [-2.069, 7.282, -7.27], [-4.154, 4.557, -5.193], [-2.077, 8.88, -5.193], [-4.154, 10.478, -5.193], [-6.231, 8.88, -5.193], [0.0, 4.557, -5.193], [-2.077, 2.96, -5.193], [-4.154, 5.92, -3.116], [-2.077, 7.283, -3.116], [-8.308, 5.92, -3.116], [-6.231, 7.283, -3.116], [0.0, 5.92, -3.116], [2.077, 7.283, -3.116], [-4.154, 4.557, -1.038], [-2.077, 8.88, -1.038], [-4.154, 10.478, -1.038], [-6.231, 8.88, -1.038], [0.0, 4.557, -1.038], [-2.077, 2.96, -1.038], [-4.154, 5.92, 1.038], [-2.077, 7.283, 1.038], [-8.308, 5.92, 1.038], [-6.231, 7.283, 1.038], [0.0, 5.92, 1.038], [2.077, 7.283, 1.038], [-4.154, 4.557, 3.116], [-2.077, 8.88, 3.116], [-4.154, 10.478, 3.116], [-6.231, 8.88, 3.116], [0.0, 4.557, 3.116], [-2.077, 2.96, 3.116], [-4.154, 5.92, 5.193], [-2.077, 7.283, 5.193], [-8.308, 5.92, 5.193], [-6.231, 7.283, 5.193], [0.0, 5.92, 5.193], [2.077, 7.283, 5.193], [-0.012, 4.541, 7.234], [-4.124, 10.487, 7.268], [-4.153, 4.555, 7.283], [-6.211, 8.907, 7.245], [-2.088, 2.948, 7.26], [-2.07, 8.857, 7.302], [-0.024, 5.88, 9.303], [-4.08, 11.854, 9.339], [-4.15, 5.9, 9.377], [2.076, 7.192, 9.278], [-6.175, 7.306, 9.305], [-2.077, 7.276, 9.413], [-2.177, 3.004, 11.189], [-0.025, 4.472, 11.314], [-6.143, 8.986, 11.305], [-4.068, 10.629, 11.478], [-4.163, 4.659, 11.558], [-2.038, 8.902, 11.513], [0.027, 5.432, 13.347], [1.277, 7.629, 13.646], [0.152, 0.634, 13.633], [-5.289, 7.72, 13.7], [-1.998, 6.846, 13.774], [-4.242, 4.894, 14.568], [2.031, 4.824, 14.767], [-0.921, 3.787, 15.012], [-3.04, 9.663, 15.097], [-6.269, 6.184, 15.48], [0.046, 6.393, 15.598], [-3.18, 2.985, 15.882], [-5.313, 8.827, 16.014], [-2.303, 5.553, 16.289], [-4.399, 11.425, 16.404], [0.679, 2.12, 16.806], [-1.364, 8.086, 16.855], [-4.3, 6.886, 17.169], [1.95, 6.964, 17.205], [-6.577, 5.149, 17.987], [-0.323, 5.148, 17.953], [-3.26, 4.017, 18.264], [-5.348, 9.912, 18.327], [-2.305, 6.58, 18.805], [-0.245, 0.696, 18.853], [-1.409, 9.141, 19.194], [0.661, 3.218, 19.198], [1.6, 5.761, 19.631], [-4.642, 5.781, 19.588], [-1.618, 2.483, 20.183], [-3.687, 8.343, 20.15], [-6.63, 7.239, 20.469], [-0.384, 7.219, 20.419], [3.575, 5.431, 21.271], [-2.656, 5.432, 21.236], [-5.6, 4.287, 21.535], [0.66, 4.275, 21.612]]}}], "notes_on_the_results": {"notes": ["at electron barriers under 0.17 eV the Fermi level is inside r²SCAN's own conduction band, whose electrons may hold the barrier up", "the search could add or remove atoms at the chemical potentials given, as if from a reservoir, and the interface energy includes what that gained; had the two crystals been their only source, with pure elements left over or the alloy's proportions shifted, the same cells would give 0.85 J/m², or less if those elements reacted in turn", "the calculated gap is 0.2 to 0.4 eV narrower than the measured one"]}, "run_times": ["structure search with the learned potential PET-MAD, 7 runs (130 to 188 atoms): 725 to 909 s each on 16 vCPUs (AMD EPYC, Intel Xeon).", "r²SCAN relaxation in our DFT code, 3 runs (170 to 188 atoms): 157 to 442 s each on 60 vCPUs (Intel Xeon).", "r²SCAN single point in our DFT code (170 atoms): 518 s on 60 vCPUs (Intel Xeon).", "r²SCAN single point in our DFT code, 3 runs (130 to 188 atoms): 142 to 272 s each on 60 vCPUs (AMD EPYC, Intel Xeon).", "r²SCAN relaxation in our DFT code (130 atoms): 157 s on 16 vCPUs (AMD EPYC)."]}